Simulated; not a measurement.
{"formula": "NaAlSe2", "space_group": "I4/mcm", "property": "electric field gradients and quadrupole couplings", "method": {"name": "r²SCAN", "program": "dft", "known_error": "In our tests on 74 crystals, 83 quadrupole couplings of various elements lay typically 10% from the measured ones, and within 25% four times in five, though small ones can be far off."}, "notes": ["The gradients are for atoms at rest. Vzz is the tensor's principal value of largest size. A coupling is the size of eQVzz/h, for the isotope's tabulated quadrupole moment Q (Stone, IAEA, INDC(NDS)-0833, 2021).", "The remaining notes are on the crystal's structure and ground state.", "A real form can lie above another if it is made at high pressure or temperature. DFT can also misrank two forms, as r²SCAN puts rutile above anatase, and hcp Co above bcc.", "The gap in r²SCAN is typically 20 to 30% too narrow, by our tests."], "caution": "Some of these results are doubtful; see the notes after them.", "values": {"sites": {"Na": {"Vzz_1e21_V_per_m2": 0.57, "asymmetry": 0.0, "isotope": "23Na", "quadrupole_coupling_size_MHz": 1.44, "highest_NQR_line_MHz": 0.719}, "Al": {"Vzz_1e21_V_per_m2": -0.87, "asymmetry": 0.0, "Vzz_axis": "along c", "isotope": "27Al", "quadrupole_coupling_size_MHz": 3.09, "highest_NQR_line_MHz": 0.926}, "Se": {"Vzz_1e21_V_per_m2": -12.0, "asymmetry": 0.81}}}, "structure": {"cell": {"a": 7.64, "c": 6.339}, "sites": [["Na", "4a", 0, 0, 0.25], ["Al", "4b", 0, 0.5, 0.25], ["Se", "8h", 0.1681, 0.6681, 0]], "relaxed_in": "r²SCAN", "starting_structure": "a calculated one from the Materials Project"}, "ground_state": {"method": "r²SCAN", "program": "dft", "energy_above_hull_meV_per_atom": 24, "magnetic_order": "none"}, "notes_on_the_results": {"notes": ["By Löwdin's projections, Al's p orbital along the axis of Vzz holds 0.54 electrons, and the two across it 0.57 each on average. These counts move charge from anions to cations, so they compare only between sites with like neighbours, and to about 0.03 electron. In our tests an imbalance of under 0.2 electron followed the gradient poorly.", "Where the asymmetry is near 1, Vzz's sign and axis say little.", "The remaining notes are on the crystal's structure and ground state.", "The crystal lies 24 meV per atom above another structure of this formula, one from our own calculations in space group I-42d."]}, "run_times": {"this_property": ["r²SCAN single point with electric field gradients (8 atoms, 6×6×6 k-mesh): 5 s on 4 vCPUs (AMD EPYC).", "r²SCAN single point (8 atoms, 6×6×6 k-mesh): 11 s on 4 vCPUs (AMD EPYC).", "Together these used 64 vCPU-seconds."]}}